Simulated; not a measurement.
{"formula": "AgCu3F7", "space_group": "P-1", "property": "band gap", "method": {"name": "HSE06, without phonons or spin–orbit coupling", "program": "dft", "known_error": "In our tests on 44 magnetic insulators of 3d metals, HSE06 missed the measured gap, mostly an edge of absorption, by 0.7 eV on average, and was usually too wide."}, "notes": ["Whether the gap is direct is judged in the zone of the magnetic cell, which is twice as large as the crystal's primitive cell and folds its bands.", "Excitations within a partly filled d shell can absorb light far below this gap.", "The remaining notes are on the crystal's structure and ground state.", "r²SCAN can choose the wrong magnetic order, or give one to a crystal that really has none."], "values": {"band_gap_eV": 3.39, "gap_type": "indirect", "least_direct_gap_eV": 3.47, "sizes_of_the_largest_moments_within_atomic_spheres_μB": {"Cu": 0.82}}, "structure": {"cell": {"a": 5.299, "b": 5.318, "c": 5.569, "alpha": 70.73, "beta": 70.38, "gamma": 82.45}, "sites": [["Ag", "1a", 0, 0, 0], ["Cu", "1e", 0.5, 0.5, 0], ["Cu", "2i", 0.3178, 0.7686, 0.4543], ["F", "1b", 0, 0, 0.5], ["F", "2i", 0.1999, 0.6168, 0.2454], ["F", "2i", 0.3347, 0.3375, 0.7391], ["F", "2i", 0.4353, 0.816, 0.7308]], "relaxed_in": "r²SCAN", "starting_structure": "a calculated one from the Alexandria database"}, "ground_state": {"method": "r²SCAN", "program": "dft", "energy_above_hull_meV_per_atom": 77, "band_gap_eV": 0.97, "magnetic_order": "antiferromagnetic"}, "notes_on_the_results": {"notes": ["The remaining notes are on the crystal's structure and ground state.", "The crystal's relaxation began in space group C2/m with 11 atoms in the primitive cell, and didn't keep that symmetry."]}, "run_times": {"this_property": ["HSE06 single point with band energies (22 atoms, 24 k-points, bands at 5 k-points, spin-polarised): 70 s on 16 vCPUs (AMD EPYC)."]}}